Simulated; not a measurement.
{"step": "TiF4* + AlI2* → AlFI2* + TiF3*", "face": "γ-TiAl(110)", "about": "Part of a network of reactions for the thermal atomic layer deposition of TiAl on itself. The slab was cut from the crystal at rev-vdW-DF2's lattice (a = 2.808, c = 4.064 Å), and is 8.4 Å thick, with its lowest 57% of atoms held and Al outermost. Its indices are those of the usual four-atom cell, whose a is √2 times that one. In rev-vdW-DF2 it had the lowest surface energy, by only 1 to 3%, of 8 endings of 5 low-index faces that aren't polar, each in its smallest cell, at chemical potentials midway between those of the film's equilibria with its two neighbouring solids. In rev-vdW-DF2's tests of this slab with Cl, CO and an adatom, a finer k-mesh than the energies' moved an energy of adsorption by up to 0.02 eV (1.3%), a wider cell (where the site was the same) by 0.02 eV (1.4%), and more held layers by 0.09 eV (6.0%), where the percentages are of those energies' mean size. The film is taken to be this form of the crystal, though it may grow in another, or be amorphous. The clean slab has no moment in rev-vdW-DF2, but r²SCAN+rVV10 has a magnetic state that is 5 meV an atom lower, which isn't used.", "method": "Plane-wave PAW DFT in our DFT code. rev-vdW-DF2 made the structures and vibrations, from starts that learned potentials proposed, and r²SCAN+rVV10, optB88-vdW and RPBE are single points on those structures. optB88-vdW is close kin to rev-vdW-DF2, so their agreement shows little, and RPBE has no dispersion, so it binds large fragments too weakly. A star marks what is adsorbed. Each fragment is alone in its cell on a clean face, where a film that grows is crowded and rough. Energies are electronic, with no zero-point energy unless they say so. The slab is Al48Ti36, with its lowest 48 atoms held, in a cell of 1.37 nm² by 25 Å, with a dipole correction. Its k-mesh is 2×2 shifted for structures and 3×3 for energies, which are extrapolated from a Gaussian smearing of 0.2 eV. Each energy had a search for lower electronic states. rev-vdW-DF2's also tested for a magnet, and the other methods have spin only where it found one. Wavenumbers are with the slab held still, so by the reduced mass the stretch of a bond to one of its atoms is too low, by up to about half where that atom is much the lighter. Reactants and products are each at their lowest found, and apart, from runs that aren't among those timed here. For a metal complex that any cycle doses, a whole silane, H2, O2, O3 and N2O, that is only among the forms in which it lands from the gas. Atoms count as bonded within 1.22 times the sum of their covalent radii plus 0.1 Å, and hollows of different stacking aren't told apart.", "search": "The learned potential PET-MAD began 18 scans and 40 guesses with the bonds half made, and refined the lowest, which it also tried at 24 other places. Another learned potential climbed from 32 copies of the lowest tops. DFT tried 2 of the lowest paths, and a lower one may exist. Moves between sites and conformers are taken to be faster than the step. One calculator jumped between all these structures, which is the likely cause of any warning on its trajectory's energy.", "known_errors": ["Against 15 barriers of small molecules on Ru, Rh, Ir and NiAl, derived from measurements (three are those of functionals that match molecular beams, one of them RPBE), the mean absolute error was 0.41 eV (46% of the mean size) in rev-vdW-DF2, 0.50 (55%) in r²SCAN+rVV10, 0.35 (39%) in optB88-vdW and 0.16 (18%) in RPBE. On average rev-vdW-DF2 put the 7 from the gas 0.56 eV (77%) too low, the 5 splittings on the surface 0.29 eV (31%) too low and the 3 recombinations 0.28 eV (22%) too high. In rev-vdW-DF2, 29 differences between them of over 0.2 eV (0.87 on average) were 58% off, and 86% had the right sign. So rev-vdW-DF2 missed our pass mark (0.2 eV and 25%, with differences under 50% off and 85% right in sign). RPBE met it. Trends between faces are barely tested. No measured case had a halogen, a precursor or a large ligand, or was on Mo or a silicide.", "In all 26 whole reactions that were checked against tabulated enthalpies (of metal halides, carbonyls and RuO₄), all four methods put the way from the gaseous precursor to the film too far uphill, by a mean 1.6 to 1.9 eV a molecule (47% to 57% of the mean size). Their spread doesn't show this error, and how it's shared among the steps is unknown.", "A random 162 steps were searched again on PET-MAD alone, about three times as hard and from another seed. In rev-vdW-DF2 its top was over 0.1 eV lower (about 14% of a typical barrier) in 24, and that much higher in 11. Only 10 of the lower ones were converged saddles that lead to the products, and those were at most 0.5 eV lower.", "As a test of the program alone, VASP made r²SCAN+rVV10 single points on the same structures for 1099 steps of smaller fragments without spin. Its barriers differed from our DFT code's by a mean 0.004 eV (0.6% of their mean size), and by at most 0.03."], "outcome": "The top is a saddle that was converged on DFT's forces, with a negative curvature along its mode. DFT relaxations from its two sides gave the structures before and after it. Those could stop at 0.05 eV/Å, so either may be a shelf and no true minimum.", "top_above_the_reactants_eV": {"rev-vdW-DF2": 0.61, "r²SCAN+rVV10": 0.65, "optB88-vdW": 0.6, "RPBE": 0.66, "range": "0.06 eV, 10% of their mean size (0.05 eV without RPBE)"}, "reaction_energy_eV": {"rev-vdW-DF2": 0.54, "r²SCAN+rVV10": 0.6, "optB88-vdW": 0.53, "RPBE": 0.49, "range": "0.11 eV, 20% of their mean size (0.07 eV without RPBE)", "signs": "agree"}, "rates": {"about": "By transition-state theory, at kT/h over the highest in free energy of the top and the two sides, with no tunnelling, diffusion or count of equivalent paths. Where two fragments meet, a constant is per site, and is to be multiplied by both coverages. The adsorbate's atoms vibrate harmonically on a rigid slab, with imaginary modes and those under 50 cm⁻¹ raised to that, which understates the entropy of what is loosely bound.", "°C": [200, 300, 400], "forward": {"rev-vdW-DF2_zero_point_change_to_the_top_eV": -0.03, "rev-vdW-DF2_prefactor_over_the_top_at_300_°C_per_s": "7.9e+12", "log10_rate_constant_per_s": {"rev-vdW-DF2": [6.6, 7.8, 8.5], "r²SCAN+rVV10": [6.2, 7.4, 8.3], "optB88-vdW": [6.8, 7.9, 8.7], "RPBE": [6.1, 7.3, 8.2], "range": [0.7, 0.6, 0.5], "range_without_RPBE": [0.6, 0.5, 0.4]}}, "backward": {"rev-vdW-DF2_zero_point_change_to_the_top_eV": -0.01, "rev-vdW-DF2_prefactor_over_the_top_at_300_°C_per_s": "4.0e+12", "log10_rate_constant_per_s": {"rev-vdW-DF2": [12.0, 12.1, 12.2], "r²SCAN+rVV10": [12.2, 12.3, 12.4], "optB88-vdW": [12.1, 12.2, 12.3], "RPBE": [10.9, 11.2, 11.4], "range": [1.3, 1.1, 1.0], "range_without_RPBE": [0.2, 0.2, 0.2]}}}, "in_rev-vdW-DF2": {"apart": {"TiF4*": "Ti to 4 Al and 1 Ti; F to 1 Al (×4)", "AlI2*": "Al to 4 Al and 1 Ti; I to 1 Al (×2)", "AlFI2*": "Al to 4 Al and 1 Ti; F to 1 Al; I to 1 Al (×2)", "TiF3*": "Ti to 4 Al and 1 Ti; F to 1 Al (×3)"}, "along_the_path": {"before": {"eV_against_the_top_on_the_structures_mesh": -0.58, "parting_Ti1–F2_Å": 1.99, "forming_F2–Al6_Å": 3.28, "bonded": "Ti to 4 Al and 1 Ti; F to 1 Al (×4); Al to 4 Al and 1 Ti; I to 1 Al (×2)"}, "top": {"eV_against_the_top_on_the_structures_mesh": 0.0, "parting_Ti1–F2_Å": 2.69, "forming_F2–Al6_Å": 2.04, "bonded": "Ti to 4 Al and 1 Ti; F to 1 Al (×4); Al to 4 Al and 1 Ti; I to 1 Al (×2)"}, "after": {"eV_against_the_top_on_the_structures_mesh": -0.02, "parting_Ti1–F2_Å": 3.13, "forming_F2–Al6_Å": 1.88, "bonded": "Ti to 4 Al and 1 Ti; F to 1 Al (×4); Al to 4 Al and 1 Ti; I to 1 Al (×2)"}}, "at_the_top": {"bonds_to_the_slab_Å": {"Ti1–Ti(s)": [2.64], "Ti1–Al(s)": [2.81, 2.83, 2.84, 2.88], "F2–Al(s)": [1.89], "F3–Al(s)": [1.89], "F4–Al(s)": [1.88], "F5–Al(s)": [1.9], "Al6–Al(s)": [2.66, 2.85, 2.94, 3.16], "Al6–Ti(s)": [2.69], "I7–Al(s)": [2.97], "I8–Al(s)": [2.95]}, "own_bonds_Å": {"Ti1–F3": 1.97, "Ti1–F4": 1.97, "Ti1–F5": 1.98, "F2–Al6": 2.04, "Al6–I7": 2.64, "Al6–I8": 2.68}, "bader_charge_e": -2.65, "bader_charges_e": {"Ti1": 1.18, "F2": -0.96, "F3": -0.84, "F4": -0.84, "F5": -0.85, "Al6": 1.06, "I7": -0.71, "I8": -0.69}, "work_function_eV": {"clean": 4.29, "with_it": 4.66}, "d_band_centre_of_the_bonded_atoms_when_clean_eV": 1.13, "largest_move_of_a_slab_atom_Å": 0.16, "wavenumbers_cm-1": "95i 24 37 39 64 70 98 118 135 145 158 162 197 207 224 266 274 293 318 320 373 431 445 489", "structure_Å": "Ti1 0.00 0.00 1.41; F2 2.22 -1.47 1.80; F3 1.52 1.16 1.88; F4 -1.44 1.26 1.87; F5 -1.31 -1.40 1.90; Al6 3.83 -2.67 1.44; I7 5.62 -1.57 3.04; I8 2.61 -4.54 2.92; Ti(s) -0.02 -0.06 -1.22; Al(s) 2.09 1.38 0.10; Al(s) -2.08 1.37 0.11; Al(s) -2.04 -1.53 0.15; Al(s) 2.00 -1.45 -0.07; Ti(s) 4.04 -2.87 -1.23; Al(s) 6.13 -4.27 -0.01; Al(s) 1.98 -4.32 0.04; Al(s) 6.17 -1.48 0.12"}}, "doubts": ["Some of these results are doubtful; see the notes after them."], "notes_on_the_results": {"doubts": ["TiF3* has a moment, but r²SCAN+rVV10 would make the whole slab a magnet. So that method ran without spin, and its energy includes rev-vdW-DF2's change with spin, of -0.01 eV.", "TiF3* has a moment in RPBE that differs from rev-vdW-DF2's by over 2 μB, so that energy may include the slab's own magnetism."]}, "run_times": ["a search for a fragment's poses with the learned potential PET-MAD (89 atoms): 943 s on 16 vCPUs (AMD EPYC).", "a search for a step's saddles with the learned potential PET-MAD (92 atoms): 1,296 s on 16 vCPUs (Intel Xeon).", "rev-vdW-DF2 search for a saddle and its ends in our DFT code, with the learned potential PET-MAD choosing the steps (92 atoms): 856 s on 16 vCPUs (Intel Xeon).", "rev-vdW-DF2 relaxation of a slab in our DFT code (84 atoms): 24 s on 16 vCPUs (AMD EPYC).", "rev-vdW-DF2 single point on a slab in our DFT code, with a search for lower electronic states, 3 runs (84 to 92 atoms): 22 to 260 s each on 16 vCPUs (AMD EPYC).", "r²SCAN+rVV10 single point on a slab in our DFT code, with a search for lower electronic states, 2 runs (84 to 92 atoms): 85 to 139 s each on 16 vCPUs (AMD EPYC).", "optB88-vdW single point on a slab in our DFT code, with a search for lower electronic states, 2 runs (84 to 92 atoms): 35 to 48 s each on 16 vCPUs (AMD EPYC).", "RPBE single point on a slab in our DFT code, with a search for lower electronic states, 2 runs (84 to 92 atoms): 26 to 55 s each on 16 vCPUs (AMD EPYC, Intel Xeon).", "searches for saddles and their ends with a learned potential, and not DFT (92 atoms): 27 s on one shared H100.", "rev-vdW-DF2 force constants of an adsorbate by finite differences in our DFT code, 2 runs (92 atoms): 359 to 705 s each on 16 vCPUs (AMD EPYC, Intel Xeon)."]}